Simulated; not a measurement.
{"formula": "BiIn3S4", "space_group": "Cc", "property": "point defect", "of": {"defect": "Er on In's site", "site": ["In", "4a", 0.278, 0.0822, 0.6333]}, "method": {"name": "r²SCAN+rVV10 supercell at one k-point, searched from several starting structures in PBEsol, corrected for its size, and set against HSE06's band edges, with the 4f electrons of Er held in the core, as many as Er³⁺ has", "program": "VASP 6.6.1, with our DFT code for the band edges and the permittivity, and pydefect 0.10.1 for the correction", "known_error": "This sort of defect wasn't checked systematically, but donors' levels deeper than 0.1 eV were 0.4 eV from measured ones on average, and anion vacancies' 0.6 eV; any level at which the 4f shell of Er gains or loses an electron is missing, and so is any charge that needs one; formation energies were 0.5 eV off for Schottky and Frenkel pairs, nearly all in halides, and a like calculation of neutral oxygen vacancies was 0.8 eV off."}, "notes": ["Charges from +2 to 0 were calculated, in a supercell of 48 atoms whose images lie 10.4 Å apart. There, at one mean-value k-point, away from Γ, VASP relaxed 14 defect structures with PBEsol, and then, with r²SCAN+rVV10, the best at each charge that the defect held. A relaxation stops, often at its first step in the second functional, once it is predicted to gain under 4 meV more in the first or 8 meV in the second, and that gain is counted. One that runs out of steps may have up to 50 meV left. The size correction (after Kumagai and Oba) uses a static permittivity of 15 to 21 by axis. Of three sites it is on the one that is lowest at a charge of +2, by 0.00 and 0.16 eV in PBEsol. Its other charges were started only there, and on another site its levels may differ.", "Only the nearest neighbours are listed, so longer bonds may be left out.", "The remaining notes are on the crystal's structure and ground state.", "With spin–orbit coupling a gap in r²SCAN+rVV10 is usually too narrow, so it needn't be nearer the real one than the gap without."], "caution": "Some of these results are doubtful; see the notes after them.", "structure": {"cell": {"a": 13.401, "b": 7.148, "c": 8.696, "beta": 102.54}, "sites": [["Bi", "4a", 0, 0.0901, 0], ["In", "4a", 0.0297, 0.3911, 0.7802], ["In", "4a", 0.278, 0.0822, 0.6333], ["In", "4a", 0.3022, 0.3843, 0.287], ["S", "4a", 0.1734, 0.3974, 0.6315], ["S", "4a", 0.1995, 0.0974, 0.3321], ["S", "4a", 0.3701, 0.2204, 0.0705], ["S", "4a", 0.453, 0.2276, 0.7365]], "relaxed_in": "r²SCAN+rVV10", "starting_structure": "a calculated one from the Alexandria database"}, "values": {"host_band_gap_eV": 1.2, "stable_charges": [0], "further_charges_may_be_stable": true, "transition_levels": [], "formation_energy_with_fermi_level_at_valence_band_top_eV": {"0": 0.55}, "formation_energy_with_fermi_level_in_mid_gap_eV": 0.55, "growth_for_these_energies": {"favours_the_defect": "most", "chemical_potentials_from_elements_at_0_K_eV": {"Er": -4.5, "In": -0.38}, "in_equilibrium_with": ["the phases into which the crystal would decompose, in its place", "solid In₂S₃ from the Materials Project", "solid Er₃InS₆ (structure by analogy)"]}}, "ground_state": {"method": "r²SCAN+rVV10", "program": "our DFT code", "energy_above_hull_meV_per_atom": 118, "magnetic_order": "none"}, "notes_on_the_results": {"notes": ["Aligned by the mean electrostatic potential, HSE06's valence-band top lies 0.22 eV below r²SCAN+rVV10's, and its conduction-band bottom 0.09 eV above r²SCAN+rVV10's, whose gap is 0.89 eV with the supercell's settings. These values leave out spin–orbit coupling, which narrows the ground state's gap by 0.13 eV. Unless it is said below, a deep level stays put while those edges move, so its depth changes by that edge's shift.", "At a charge of +2, it has 5 S at 2.63 to 2.81 Å, where In had 5 S at 2.54 to 2.65 Å, and one S atom has moved 1.1 Å away from the defect's site. At a charge of 0, it has 5 S at 2.64 to 2.73 Å, where In had 5 S at 2.54 to 2.65 Å.", "These energies put the crystal 118 meV per atom above its competing phases of other formulas, so it is taken as level with them, which narrows the chemical potentials' range or fixes them.", "The following capture's numbers are only for information, and aren't settled, since the energy of one of its two charges isn't. At a charge of +1 the defect can capture a hole from the valence-band top, which frees 0.77 eV. The atoms then move, by 9.9 amu^½ Å in mass-weighted distance, and give 0.82 eV to phonons, which is more than that, so it gives off no light. Of that relaxation, 0.19 eV is the correction for the cell's size, mostly for the ions' polarisation beyond it. The motion and its forces are only those within the cell. By the forces that set off that motion, the phonons' mean energy is 15 meV, and so the Huang–Rhys factor is 54. The two states' parabolas cross 0.00 eV up, which is the classical barrier to capture without light. Any error in HSE06's gap passes into these energies. This capture is at the level (+2/+1), 0.77 eV above the valence-band top and 0.44 eV below the conduction-band bottom. That isn't among the levels above, since the state at a charge of +1 misses being stable by 0.28 eV where it comes nearest. In that state the electron traps itself. 29% of its orbital is on one In, with 27% in all on two S and 7% on one Bi nearby. The In's 4 bonds to S, of 2.47 to 2.61 Å, lengthen by between 0.11 and 0.37 Å. The In moves 0.53 Å relative to those neighbours.", "The 4f electrons of Er are held in the core, so any band edge, level or trapping that they would bring is left out. No run was made at a negative charge, since the search stops where PBEsol shows no level of the defect's own for more electrons, so such a state isn't ruled out.", "At a charge of +2, but for the move of the valence-band top to HSE06's, holes are bound hardly more deeply than in the perfect crystal, if at all, and may lie on the host. So that charge isn't counted. Whether a charge more positive than 0 is stable isn't known, since that turns on an energy that this method can't give.", "These numbers aren't settled, and are only for information. With the Fermi level at the valence-band top, the formation energy came out at −0.43 eV at a charge of +2 and 0.33 eV at +1. Counted from the valence-band top, the runs put the level (+2/0) at 0.49 eV.", "No growth is in equilibrium with so unstable a crystal. Its own atoms' chemical potentials are on average 0.12 eV higher than those that are used, and one element's may be many times that, which would shift the formation energies, but not the levels.", "The remaining notes are on the crystal's structure and ground state.", "Spin–orbit coupling narrows the gap in r²SCAN+rVV10 little, if at all. In our tests on such compounds of Pb, Bi or Po, that gap was typically 20 to 30% narrower than HSE06's, which may itself be too wide."]}, "run_times": {"this_property": ["Our DFT code, r²SCAN single point, 2 runs (16 atoms): 21 s (30 k-points) and 37 s (120 k-points) on 4 vCPUs (Intel Xeon).", "Our DFT code, r²SCAN single point with band energies, 3 runs (16 atoms): from 15 s (48 k-points, bands at 4 k-points) to 47 s (72 k-points, bands at 22 k-points) on 4 vCPUs, summing to 1.8 min.", "Our DFT code, HSE06 single point with band energies (16 atoms, 36 k-points, bands at 1 k-point): 1.9 min on 16 vCPUs (AMD EPYC).", "Our DFT code, r²SCAN DFPT Γ-point phonons, permittivity and Born charges with their ground state (16 atoms, 72 k-points, 180-point k-mesh for the density and further k-points of its own for the field's response): 5.4 min on 16 vCPUs (Intel Xeon).", "pydefect, finite-size charge corrections, 16 runs: 2 to 3 s each on 4 vCPUs, summing to 35 s.", "Its runs, timed or not, include those on the perfect crystal, and any on an element, but not those behind its hull of competing phases."]}}